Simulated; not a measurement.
{"formula": "Cs4IBr3", "space_group": "Cmmm", "property": "relaxed structure and formation energy", "method": {"name": "r²SCAN+rVV10", "program": "dft"}, "notes": ["A learned potential took the relaxation's first steps, and DFT finished it. No distortion of lower symmetry was looked for, except any that an order of spins or orbitals brings, so the crystal may be unstable against one.", "The values with spin–orbit coupling rest on a further run, with no atom moved. All the others leave it out.", "The hull is built from a list of measured and predicted phases of these elements, in the same method. Most of those were relaxed by a learned potential and then loosely by DFT, which in a few left the potential's cell as it was.", "A label such as Cs1 counts that element's sites, in the structure's order.", "The formation energy is relative to bcc Cs, solid I₂ and solid Br₂.", "Our list of phases has no other structure of this formula, so none was compared.", "The gap of a halide in r²SCAN+rVV10 is typically 25 to 35% too narrow, by our tests.", "With spin–orbit coupling a gap in r²SCAN+rVV10 is usually too narrow, so it needn't be nearer the real one than the gap without."], "structure": {"cell": {"a": 10.378, "b": 14.681, "c": 5.19}, "sites": [["Cs", "4g", 0.2378, 0, 0], ["Cs", "4j", 0, 0.2441, 0.5], ["I", "2c", 0.5, 0, 0.5], ["Br", "2d", 0, 0, 0.5], ["Br", "4e", 0.25, 0.25, 0]], "relaxed_in": "r²SCAN+rVV10", "before_relaxation": {"source": "a calculated one from the Alexandria database", "space_group": "Cmmm", "cell": {"a": 10.667, "b": 14.994, "c": 5.263}, "sites": [["Cs", "4g", 0.237, 0, 0], ["Cs", "4j", 0, 0.2442, 0.5], ["I", "2c", 0.5, 0, 0.5], ["Br", "2d", 0, 0, 0.5], ["Br", "4e", 0.25, 0.25, 0]]}}, "values": {"formation_energy_eV_per_atom": -1.947, "energy_above_hull_meV_per_atom": 48, "cohesive_energy_eV_per_atom": 3.07, "band_gap_eV": 4.51, "gap_is_direct": true, "least_direct_gap_eV": 4.51, "density_g_per_cm3": 3.77, "volume_Å3_per_atom": 49.42, "magnetic_order": "none", "formation_energy_with_spin_orbit_eV_per_atom": -1.943, "band_gap_with_spin_orbit_eV": 4.26, "least_direct_gap_with_spin_orbit_eV": 4.26, "dimensions_of_bonding": 3, "is_polar": false, "nearest_neighbours_Å": {"Cs–Br": 3.58, "Cs–I": 3.76}, "neighbours": {"Cs1": "4 Br (2 at 3.58 and 2 at 3.67 Å) and 2 I at 3.76 Å [CsBr₄I₂ octahedron]", "Cs2": "5 Br (1 at 3.58 and 4 at 3.67 Å) and 1 I at 3.76 Å [CsBr₅I octahedron]", "I": "6 Cs at 3.76 Å", "Br1": "6 Cs at 3.58 Å", "Br2": "6 Cs at 3.67 Å"}, "lowest_mixture_of_other_formulas": [{"formula": "CsBr", "space_group": "Pm-3m", "share_of_atoms": 0.75, "formation_energy_eV_per_atom": -2.06, "structure_is_from": "the Materials Project"}, {"formula": "CsI", "space_group": "Pm-3m", "share_of_atoms": 0.25, "formation_energy_eV_per_atom": -1.802, "structure_is_from": "the Materials Project"}], "energy_above_that_mixture_meV_per_atom": 48}, "notes_on_the_results": {"notes": ["The relaxed crystal is itself among the listed phases, one from Alexandria.", "No moments survive from a start with parallel spins.", "The band gap is direct, at Γ."], "on_the_method": {"known_error": "On compounds with a large volume per atom in our tests, it missed measured formation enthalpies by 0.06 eV per atom and volumes by 1.7% on average. Its competing phases and elements may have used any of our builds. Put on one zero, their energies agreed within 0.13 meV per atom in nine of ten, but about one magnetic run in fifty ended in another state."}}, "run_times": {"relaxation_and_ground_state": ["The learned potential PET-MAD, first guess at the structure, which DFT may not use (8 atoms): 12 s on 4 vCPUs (AMD EPYC).", "r²SCAN+rVV10 single point, 2 runs (8 atoms): 5 s (16 k-points) and 8 s (32 k-points, spin-polarised) on 4 vCPUs (AMD EPYC).", "r²SCAN+rVV10 relaxation (8 atoms, 32 k-points, 5 steps): 11 s on 4 vCPUs (AMD EPYC).", "r²SCAN+rVV10 relaxation (8 atoms, 120 k-points, 2 steps): 7 s on 16 vCPUs (AMD EPYC).", "r²SCAN+rVV10 single point with band energies, 2 runs (8 atoms, 32 k-points): 5 s (bands at 4 k-points) and 14 s (bands at 33 k-points) on 4 vCPUs.", "r²SCAN+rVV10+SOC single point with band energies, 2 runs (8 atoms, 16 k-points): 6 s (bands at 9 k-points) and 8 s (with a search for the band edges over many further k-points) on 16 vCPUs (AMD EPYC).", "Together these used 9.3 vCPU-minutes."]}}